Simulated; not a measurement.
{"formula": "Rb2VTe3", "space_group": "P-1", "property": "band gap", "method": {"name": "HSE06, without phonons or spin–orbit coupling, but for the values that name the coupling", "program": "dft", "known_error": "In our tests on 44 magnetic insulators of 3d metals, HSE06 missed the measured gap, mostly an edge of absorption, by 0.7 eV on average, and was usually too wide."}, "notes": ["HSE06's band edges were sought on its k-mesh, at points where the ground state's bands lie at or near their edges, and where its own levels pointed to a narrower gap. So a place that symmetry doesn't fix is usually taken from those bands, and is only rough.", "HSE06 can open a false gap in a magnetic chalcogenide, pnictide or intermetallic compound of V, Cr, Fe, Co or Ni that is really a metal, or make a real gap far too wide: in one of our tests three times the measured one.", "That is with the moments along c, and is only an estimate, since a magnet's band edges may be other states in the two methods.", "Coordinates of k are in the reciprocal axes of the conventional cell.", "The remaining notes are on the crystal's structure and ground state.", "r²SCAN+rVV10 can choose the wrong magnetic order, or give one to a crystal that really has none."], "values": {"band_gap_eV": 1.53, "gap_type": "indirect, but nearly direct", "valence_top_at": "near k = (0, 0.33, 0.33)", "conduction_bottom_at": "zone-boundary point k = (0.5, 0, 0.5)", "least_direct_gap_eV": 1.56, "least_direct_gap_at": "zone-boundary point k = (0.5, 0, 0.5)", "band_gap_with_spin_orbit_eV": 1.52}, "structure": {"cell": {"a": 7.53, "b": 7.856, "c": 9.391, "alpha": 72.86, "beta": 70.05, "gamma": 68.83}, "sites": [["Rb", "2i", 0.0886, 0.1843, 0.1403], ["Rb", "2i", 0.368, 0.5352, 0.3135], ["V", "2i", 0.3724, 0.0499, 0.6728], ["Te", "2i", 0.146, 0.3626, 0.721], ["Te", "2i", 0.2789, 0.9257, 0.4891], ["Te", "2i", 0.3893, 0.8174, 0.9179]], "relaxed_in": "r²SCAN+rVV10", "starting_structure": "a calculated one from the Open Quantum Materials Database"}, "ground_state": {"method": "r²SCAN+rVV10", "program": "dft", "energy_above_hull_meV_per_atom": 27, "band_gap_eV": 0.73, "band_gap_with_spin_orbit_eV": 0.71, "magnetic_order": "antiferromagnetic"}, "notes_on_the_results": {"notes": ["The gap with spin–orbit coupling is HSE06's, less the 0.01 eV that the coupling takes from the gap in r²SCAN+rVV10 on this structure.", "The remaining notes are on the crystal's structure and ground state.", "The crystal's relaxation began in space group C2/m with 12 atoms in the primitive cell, and didn't keep that symmetry."]}, "run_times": {"this_property": ["HSE06 single point with band energies (12 atoms, 18 k-points, bands at 7 k-points, spin-polarised): 2.0 min on 16 vCPUs (Intel Xeon)."]}}